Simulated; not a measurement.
{"formula": "KNaN", "space_group": "C2/m", "property": "plasma frequency and Fermi velocity", "method": {"name": "r²SCAN+rVV10", "program": "The DFT code and BoltzTraP2 26.3.1", "known_error": "In our tests on 28 metals, its plasma frequencies missed the measured ones by 13% in the median and were mostly too high, most of all in the magnets Fe and FeSn, at 1.7 and 2.6 times the measured."}, "notes": ["BoltzTraP2 interpolated the bands from 3692 irreducible k-points. The sums over the Fermi surface are at 300 K, without spin–orbit coupling. The plasma frequency is Drude's, unscreened. All electrons are taken to have one mean free path λ, which isn't calculated. Correlations that make electrons heavier are left out.", "These are the figures of the magnetic order that is given, and can change much with that order.", "The remaining notes are on the crystal's structure and ground state.", "r²SCAN+rVV10 can give a metal moments that are too large, or that the real one lacks, and can choose the wrong order."], "values": {"plasma_frequency_eV": 3.16, "rms_fermi_velocity_1e5_m_per_s": 5.79, "resistivity_times_mean_free_path_1e-16_ohm_m2": 32.1, "lowest_plasma_frequency_eV": 0.93, "highest_plasma_frequency_eV": 3.85, "resistivity_times_mean_free_path_along_best_axis_1e-16_ohm_m2": 20.6, "resistivity_times_mean_free_path_along_worst_axis_1e-16_ohm_m2": 203}, "structure": {"cell": {"a": 25.909, "b": 3.514, "c": 3.878, "beta": 95.44}, "sites": [["K", "4i", 0.0639, 0, 0.1379], ["Na", "4i", 0.3019, 0, 0.2829], ["N", "4i", 0.4836, 0, 0.3792]], "relaxed_in": "r²SCAN+rVV10", "starting_structure": "a calculated one from the Alexandria database"}, "ground_state": {"method": "r²SCAN+rVV10", "program": "dft", "energy_above_hull_meV_per_atom": 33, "magnetic_order": "antiferromagnetic"}, "notes_on_the_results": {"notes": ["The plasma frequency is 3.85 eV along b, 3.78 along c and 0.93 normal to the bc plane, with a root mean square of 3.16. On their own k-mesh, these sums have 0.33 states per eV and atom at the Fermi level.", "The resistivity times λ is 20.6 × 10⁻¹⁶ Ω m² along b, 25.0 along c and 203 normal to the bc plane, with a harmonic mean of 32.1."]}, "run_times": {"this_property": ["r²SCAN+rVV10 single point with band energies, 10 runs (12 atoms, 324 k-points, spin-polarised): from 33 s (bands at 64 k-points) to 3.8 min (bands at 1,846 k-points) on 16 vCPUs (Intel Xeon), summing to 15 min.", "BoltzTraP2, band interpolation and Boltzmann transport, 4 runs (12 atoms, 12 bands): from 5 s (64 irreducible k-points) to 14 s (1,405 irreducible k-points) on 4 vCPUs (AMD EPYC), summing to 33 s.", "BoltzTraP2, band interpolation and Boltzmann transport (12 atoms, 12 bands, 3,692 irreducible k-points): 35 s on 32 vCPUs (AMD EPYC).", "Together these used 4.4 vCPU-hours."]}}